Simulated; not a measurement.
{"formula": "Eu2Be2GeO7", "space_group": "P-42_1m", "property": "magnetic ordering temperature, exchange couplings and magnons", "method": {"name": "r²SCAN+U (U = 5.4 eV on Eu) linear response, with a classical Monte Carlo", "program": "The DFT code and UppASD 6.0.2", "known_error": "Our tests had too few crystals with such spins to give its error."}, "notes": ["These values belong to the calculated collinear order, which may well not be the real one, and another order would have others.", "The spins are turned slightly, with all the electrons free to relax, and the energy is mapped on E = −Σ J e·e over pairs of unit vectors, so a positive J favours parallel spins.", "The response is on a k-mesh of 64 points, with 252 empty bands and a smearing of 0.05 eV.", "The Curie–Weiss temperature is much rougher than an ordering temperature, and can have the wrong sign where couplings compete.", "With the same couplings, quantum spins S would have mean-field and Curie–Weiss temperatures (S + 1)/S times as large as these classical ones.", "The model leaves out the spins' dipolar energy, which matters where they order at a few kelvin.", "With a U the couplings and magnons may still be too strong. Classical spins order too low, which can hide that in the temperature.", "The remaining notes are on the crystal's structure and ground state.", "r²SCAN puts Eu's filled 4f levels too high, which narrows the gap of a compound of divalent Eu or closes it, and its volume can be 5% too small. It also binds trivalent Eu too weakly, by about 0.6 eV for each Eu atom beyond its usual error, in our test against measurement.", "Beside the open 4f shell of trivalent Ce, Eu or Yb, the gap in r²SCAN usually opens at the 4f levels, and was 4 to 8 times too narrow in our tests on five oxides.", "r²SCAN can choose the wrong magnetic order, or give one to a crystal that really has none."], "caution": "Some of these results are doubtful; see the notes after them.", "values": {"neel_temperature_K": null}, "structure": {"cell": {"a": 7.495, "c": 4.851}, "sites": [["Eu", "4e", 0.1599, 0.6599, 0.4999], ["Be", "4e", 0.3651, 0.8651, 0.0446], ["Ge", "2a", 0, 0, 0], ["O", "2c", 0, 0.5, 0.8225], ["O", "4e", 0.3578, 0.8578, 0.7187], ["O", "8f", 0.0785, 0.173, 0.7918]], "relaxed_in": "r²SCAN", "starting_structure": "a guess, made by putting other elements into another crystal's structure, and relaxing or resizing it with learned potentials"}, "ground_state": {"method": "r²SCAN", "program": "dft", "energy_above_hull_meV_per_atom": 0, "magnetic_order": "antiferromagnetic", "kind_of_order_is_decided_in_this_method": false}, "notes_on_the_results": {"notes": ["None of the figures below is given as a value, since its Eu has the moment of the trivalent ion, whose real orbital moment cancels its spin, so that the real crystal may lack the model's spins on Eu.", "In this calculation it is an insulator. Its spins are Eu 6.00 μB, with what they induce around them.", "The chief couplings in meV, each with the first atom's number of such neighbours and how their spins lie: Eu–Eu +0.56 (1 at 3.39 Å, opposed), +0.08 (2 at 3.98 Å, parallel), −0.01 (2 at 3.98 Å, opposed), +0.02 (2 at 5.92 Å, opposed).", "All of one atom's couplings add up to: Eu −0.44 meV. In such a sum each counts as positive where it favours this order. The model fades them out between 7 and 14 Å, and each sum is of the faded ones, though the chief couplings are given whole. Pairs that the crystal's symmetry relates have different couplings in this order, which no Heisenberg model on a rigid lattice would give. The couplings are therefore averaged, and then add up to: Eu −0.60 meV. In the model, parallel spins lie 0.65 meV per spin below this order, with the structure held.", "Cooled in UppASD, the model ends in a spiral or canted state, 0.65 meV per spin below this order. In that state the Eu–Eu pairs at 3.39 Å that are opposed in this order have a mean cosine of +1.00, and the Eu–Eu pairs at 3.98 Å that are opposed in this order have a mean cosine of +0.98. That is for the averaged couplings. With those that were calculated, a small turn lowers this order's energy markedly, so a canted state or another order may lie lower.", "In a classical Monte Carlo (UppASD) the cooled state orders at 0.46 K, against 2.7 K in mean field. That state isn't the collinear order that was calculated. Couplings from small turns may not hold so far from the calculated order, so they suggest only that turning some spins would lower it. The Curie–Weiss temperature is +2.7 K for these classical spins.", "In our tests this response put near neighbours' couplings up to about 4 meV too far in favour of the order that it started from. With couplings as weak as these, that can decide whether the order is stable, and raise its temperature and its magnons' energies and speeds.", "The remaining notes are on the crystal's structure and ground state.", "Its Eu has a moment of about 6 μB, which marks it as trivalent, or nearly so. The real trivalent ion has no moment in its ground state, since its orbital moment, which is left out here, cancels its spin. r²SCAN also puts its one empty majority-spin 4f level at or just above the Fermi level, which closes any real gap or makes it far too narrow.", "The magnetic order is undecided, since the lowest states are too close to rank with confidence.", "The gap depends on the order: in r²SCAN and on the same k-points, another state, with a net moment of 6.0 μB per formula unit, has a gap that is 0.06 eV narrower.", "In its magnetic order, a distortion shifts atoms by up to 0.01 Å, which is averaged out in the structure that is given."]}, "run_times": {"this_property": ["r²SCAN+U single point (24 atoms, 54 k-points, spin-polarised, light settings): 46 s on 16 vCPUs (Intel Xeon).", "r²SCAN+U single point with exchange couplings (24 atoms, 64 k-points, spin-polarised): 8.6 min on 16 vCPUs (AMD EPYC).", "UppASD, classical Heisenberg Monte Carlo temperature scan with the model's ground state (4 spins and 322 couplings per cell, supercells of some thousands of spins): 20 s on 16 vCPUs (Intel Xeon).", "Together these used 2.6 vCPU-hours."]}}